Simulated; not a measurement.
{"formula": "InOCl", "space_group": "Pmmn", "property": "lattice thermal conductivity", "of": {"temperature_K": 600}, "method": {"name": "the phonons' Boltzmann equation with three-phonon, four-phonon and isotope scattering, and wave-like tunnelling between branches, on forces from r²SCAN+rVV10", "program": "The DFT code, phono3py 4.13 and FourPhonon 1.3, with our own scripts for the force constants", "known_error": "In our test of r²SCAN+rVV10 near 300 K on 14 crystals of layers or chains, and none of molecules, it was typically a factor of 1.4 from the measured value, and mostly too high."}, "notes": ["The crystal is taken as perfectly ordered, and any mixing of its elements on one kind of site, as in a solid solution, would usually lower the conductivity, and greatly if their masses differ widely.", "The conductivity is a mean over directions, for the perfect lattice as it is at 0 K, whether or not that survives to this temperature.", "The force constants were fitted to the forces in 156 randomly displaced supercells, with Born charges found by perturbation theory with r²SCAN.", "Across weak bonds the value is the least sure: in three layered crystals, other random supercells moved it by 11 to 24%, and the ratio of the best direction to the worst by up to 37%.", "The strongest bonds set the cubic forces' share, which says little of a loosely held atom.", "The carriers' medians are weighted by the heat that each mode carries, and that of the free path needn't be the product of the other two. These medians follow whichever modes still carry the heat, so more scattering can raise them.", "The carriers' speed along a direction is only its part that way, and the figures that name no direction are of the mean.", "Branches are counted from the lowest at each wavevector.", "The phonons' mesh has 1,995 wavevectors, and a listed mode's share of the heat is that of all its equivalent wavevectors together. The modes nearest Γ also stand for the longer waves that the mesh misses, so their shares, and those of the lowest frequencies, depend on the mesh. The four-phonon rates are sampled at random, so the lifetime and share of a mode that is scattered mostly that way can be far off.", "Tunnelling between branches is in the conductivity, and is left out of the shares of the heat and of the medians.", "Wavevectors q are in the reciprocal axes of the conventional cell.", "The remaining notes are on the crystal's structure and ground state.", "The gap in r²SCAN+rVV10 is typically 20 to 30% too narrow, by our tests."], "caution": "Some of these results are doubtful; see the notes after them.", "structure": {"origin_choice": 2, "cell": {"a": 3.533, "b": 4.077, "c": 8.064}, "sites": [["In", "2a", 0.25, 0.25, 0.1233], ["O", "2b", 0.25, 0.75, 0.0459], ["Cl", "2b", 0.25, 0.75, 0.6535]], "relaxed_in": "r²SCAN+rVV10", "starting_structure": "a calculated one from the Materials Project"}, "values": {"conductivity_W_per_m_K": 3.3, "conductivity_by_axis_W_per_m_K": {"a": 5.1, "b": 4.5, "c": 0.51}, "isotopically_pure_conductivity_W_per_m_K": 3.4, "conductivity_in_100_nm_grains_W_per_m_K": 2.4, "conductivity_by_axis_within_one_100_nm_grain_W_per_m_K": {"a": 3.6, "b": 3.3, "c": 0.36}, "frequency_below_which_heat_is_carried_in_100_nm_grains_cm-1": {"50%": 79, "90%": 370}, "percent_of_heat_by_the_lowest_three_branches_in_100_nm_grains": 54, "lattice_thermal_diffusivity_mm2_per_s": 1.6, "isochoric_heat_capacity_MJ_per_m3_K": 2.05, "heat_carriers": {"median_free_path_nm": 16, "median_speed_km_per_s": 2.6, "median_lifetime_ps": 6.0, "percent_of_heat_capacity_that_carries_half_the_heat": 1.3}, "heat_carriers_along_the_best_direction": {"median_speed_km_per_s": 2.4, "median_lifetime_ps": 6.0, "percent_of_heat_capacity_that_carries_half_the_heat": 0.74}, "heat_carriers_along_the_worst_direction": {"median_speed_km_per_s": 1.3, "median_lifetime_ps": 22, "percent_of_heat_capacity_that_carries_half_the_heat": 0.09}, "frequency_below_which_heat_is_carried_cm-1": {"50%": 47, "90%": 331}, "percent_of_heat_by_frequency_cm-1": {"0 to 50": 51, "50 to 100": 17, "100 to 150": 11, "150 to 200": 5, "200 to 250": 4, "250 to 300": 1, "300 to 350": 2, "350 to 400": 4, "over 400": 5}, "percent_of_heat_by_branch": {"1": 13, "2": 29, "3": 24, "4": 4, "5": 5, "6": 4, "7 to 18": 20}, "modes_that_carry_the_most_heat": [{"branch": 2, "at": "q = (1/19, 0, 0)", "equivalent_wavevectors": 2, "frequency_cm-1": 16, "speed_km_per_s": 3.1, "lifetime_ps": 250, "percent_of_heat": 4.6}, {"branch": 2, "at": "q = (0, 1/15, 0)", "equivalent_wavevectors": 2, "frequency_cm-1": 17, "speed_km_per_s": 3.0, "lifetime_ps": 210, "percent_of_heat": 4.2}, {"branch": 3, "at": "q = (1/19, 0, 0)", "equivalent_wavevectors": 2, "frequency_cm-1": 27, "speed_km_per_s": 5.3, "lifetime_ps": 56, "percent_of_heat": 2.9}, {"branch": 2, "at": "q = (1/19, 0, 1/7)", "equivalent_wavevectors": 4, "frequency_cm-1": 18, "speed_km_per_s": 2.8, "lifetime_ps": 94, "percent_of_heat": 2.8}, {"branch": 3, "at": "q = (1/19, 1/15, 1/7)", "equivalent_wavevectors": 8, "frequency_cm-1": 41, "speed_km_per_s": 4.7, "lifetime_ps": 17, "percent_of_heat": 2.5}, {"branch": 3, "at": "q = (1/19, 1/15, 0)", "equivalent_wavevectors": 4, "frequency_cm-1": 39, "speed_km_per_s": 5.0, "lifetime_ps": 27, "percent_of_heat": 2.4}, {"branch": 3, "at": "q = (0, 1/15, 1/7)", "equivalent_wavevectors": 4, "frequency_cm-1": 30, "speed_km_per_s": 4.6, "lifetime_ps": 21, "percent_of_heat": 1.7}, {"branch": 3, "at": "q = (0, 1/15, 0)", "equivalent_wavevectors": 2, "frequency_cm-1": 28, "speed_km_per_s": 4.9, "lifetime_ps": 32, "percent_of_heat": 1.7}], "heat_capacity_weighted_anharmonic_linewidth_percent_of_frequency": 5.6, "that_linewidth_without_four_phonon_scattering_percent": 3.1, "cubic_forces_at_classical_thermal_displacements_percent_of_harmonic": 24, "four_phonon_percent_of_heat_carrying_phonons_scattering": 26, "tunnelling_percent_of_conductivity": 4}, "ground_state": {"method": "r²SCAN+rVV10", "program": "dft", "energy_above_hull_meV_per_atom": 0, "magnetic_order": "none"}, "notes_on_the_results": {"notes": ["The conductivity would be 62% higher without four-phonon scattering, and 3% lower in the relaxation-time approximation. The rise without four-phonon scattering is more than those collisions' share suggests, partly since it rests on modes with little other scattering, which are sampled coarsely.", "Our own correction for the longest sound waves, which phono3py's mesh samples poorly, gives 11% of the conductivity.", "The grains' walls are taken to scatter every phonon. The conductivity in grains includes 0.14 W/(m K) of tunnelling, which was calculated again with the walls' scattering added to the modes' widths. The values by axis within one grain include tunnelling.", "Tunnelling isn't calculated again for the mean values without four-phonon scattering and with one isotope of each element, but is held at 0.14 W/(m K).", "By the fitted force constants, the lowest optical mode at Γ is 78 cm⁻¹, moving the atoms mostly along b, with 79% of its kinetic energy on Cl and 20% on In; and the lowest mode of the waves that double the cell, at q = (0, 0, 1/2), is 23 cm⁻¹, moving the atoms mostly along b, with 79% of its kinetic energy on In, 11% on Cl and 11% on O. Under 40 cm⁻¹ the fit can be off by tens of cm⁻¹, and can hide a weak instability. A mode can be low because its atoms are heavy, so these shares needn't show which atom is held most loosely.", "At 600 K its phonons are strongly damped. Heat then also shifts their frequencies, which is left out, and can change the value by a third or more.", "A separate calculation of its harmonic spectrum, by frozen waves, found no imaginary mode at its own wavevectors.", "The remaining notes are on the crystal's structure and ground state.", "Learned potentials relaxed some other structures of this formula and put them higher, and DFT didn't calculate them, so one may still be lower."]}, "run_times": {"this_property": ["Drawing of randomly displaced supercells: 1 s on 4 vCPUs (AMD EPYC).", "r²SCAN+rVV10 single point, 152 runs: from 8 s (24 atoms, 6 k-points) to 19 s (30 atoms, 2×2×2 k-mesh) on 4 vCPUs (AMD EPYC), summing to 32 min.", "r²SCAN+rVV10 single point, 8 runs (30 atoms, 12 k-points): 7 to 10 s each on 16 vCPUs (AMD EPYC), summing to 67 s.", "r²SCAN DFPT permittivity and Born charges with their ground state (6 atoms, 80 k-points, further k-points of its own for the field's response): 21 s on 4 vCPUs (AMD EPYC).", "phono3py and FourPhonon, phonon Boltzmann transport with three-phonon scattering and randomly sampled four-phonon processes, after a fit of force constants to given forces (6 atoms, 1,995 three-phonon q-points): 5.0 min on 16 vCPUs (AMD EPYC).", "Together these used 3.8 vCPU-hours."]}}